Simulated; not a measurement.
{"material": "amorphous As₅Te₅₀S₄₅", "nominal_atomic_percent": {"As": 5.0, "S": 45.0, "Te": 50.0}, "how_its_cells_were_made": "A learned potential (a NEP) cooled 6 melts of about 100 atoms (starting temperature 1200 K) at 0.7 K/ps, under 0.3 GPa, and another, PET-MAD, annealed them. VASP, in r²SCAN+rVV10 without spin, then relaxed each glass's atoms and volume at 0 K. The melts were cooled under a load, which was chosen to bring six trial glasses near their measured densities. So fast a quench leaves more disorder than a real glass has, and the composition may really crystallise or unmix.", "cell": "Number 2 of 6. One cell's values scatter about the glass's.", "atoms_in_the_cell": {"As": 6, "S": 45, "Te": 50}, "structure": {"method": "A learned potential's quench, last relaxed in r²SCAN+rVV10 by our DFT code.", "cubic_cell_side_angstrom": 14.636, "positions_angstrom": {"As": [[14.55, 2.88, 4.26], [4.24, 12.63, 13.85], [3.65, 13.73, 6.07], [3.87, 13.3, 9.53], [4.23, 9.99, 1.63], [5.98, 3.52, 1.51]], "S": [[7.21, 3.69, 4.93], [12.75, 1.78, 13.33], [10.17, 2.2, 10.28], [1.48, 8.56, 8.04], [0.12, 4.21, 8.0], [8.55, 12.86, 6.17], [10.09, 13.35, 9.07], [8.78, 9.24, 4.43], [2.33, 13.98, 7.91], [9.85, 10.28, 13.84], [12.92, 13.86, 5.34], [2.61, 14.48, 2.91], [13.25, 4.74, 4.51], [5.32, 12.28, 8.18], [13.95, 13.6, 8.8], [5.27, 8.05, 0.86], [6.9, 12.33, 5.22], [3.73, 3.29, 1.6], [6.6, 13.14, 11.27], [6.25, 2.32, 11.34], [2.39, 12.56, 2.24], [11.78, 7.36, 11.11], [3.02, 3.73, 12.74], [6.45, 5.37, 5.69], [5.21, 6.83, 2.51], [5.17, 10.11, 3.69], [4.26, 11.07, 12.31], [2.04, 8.67, 13.05], [11.28, 0.27, 5.95], [3.24, 6.42, 2.97], [5.65, 11.39, 0.55], [6.1, 13.99, 12.98], [1.13, 3.63, 12.0], [7.31, 3.49, 12.62], [10.74, 1.71, 13.76], [4.71, 4.91, 6.66], [6.06, 4.43, 13.96], [2.22, 0.28, 11.87], [8.42, 0.55, 1.04], [4.79, 1.12, 6.1], [0.41, 2.86, 2.02], [1.9, 14.6, 4.84], [5.72, 5.97, 10.43], [1.94, 3.77, 4.77], [11.54, 7.03, 0.37]], "Te": [[10.49, 7.64, 6.7], [13.44, 4.34, 0.95], [10.44, 8.23, 2.28], [2.36, 11.26, 10.58], [13.12, 2.44, 7.48], [8.7, 8.31, 9.58], [10.27, 5.53, 11.72], [0.38, 11.42, 8.19], [0.51, 13.05, 12.68], [14.06, 6.28, 2.85], [10.84, 5.0, 7.35], [3.67, 6.95, 9.52], [5.44, 3.63, 9.22], [11.42, 2.2, 2.63], [11.4, 11.74, 2.7], [3.89, 7.31, 12.32], [13.66, 10.44, 13.3], [2.08, 3.13, 7.08], [14.43, 12.33, 2.35], [1.23, 9.64, 4.56], [9.66, 0.54, 11.93], [7.49, 10.78, 3.27], [8.71, 2.73, 6.89], [6.11, 0.9, 1.63], [9.35, 6.69, 14.02], [13.93, 7.72, 7.85], [11.47, 12.14, 14.04], [8.57, 11.38, 11.95], [8.94, 11.26, 8.23], [9.58, 4.01, 1.55], [9.76, 0.5, 4.04], [8.09, 4.73, 8.62], [12.15, 12.93, 10.27], [12.67, 1.89, 10.15], [13.32, 8.48, 5.16], [13.76, 14.52, 0.05], [4.73, 9.78, 8.61], [0.48, 6.9, 13.72], [6.23, 0.99, 8.03], [2.76, 7.44, 5.17], [1.35, 1.85, 10.31], [12.69, 10.14, 9.2], [12.06, 11.57, 5.37], [6.99, 8.93, 7.31], [3.12, 1.89, 14.33], [13.92, 6.24, 11.34], [7.01, 9.07, 11.6], [8.51, 12.94, 0.01], [14.63, 9.83, 1.23], [9.29, 5.92, 3.47]]}}, "density": {"method": "The volume that VASP's r²SCAN+rVV10 gave after the learned potential's quench.", "known_error": "It was about 4% under the measured density in 32 chalcogenide glasses and films.", "g_per_cm3": 4.38}, "thermal_conductivity": {"method": "Calculated by the harmonic theory of Allen and Feldman, in r²SCAN+rVV10 without spin, by our plane-wave PAW DFT code. That relaxed the cell's atoms again at its volume, to 0.003 eV/Å, and found its force constants by perturbation theory, at 300 eV and Γ. They were interpolated to 4×4×4 wavevectors. The long-ranged forces of the Born charges are left out in this cell, where the filled and empty levels at that k-point, which may be a defect's, lie within 0.5 eV, and the levels there are smeared by 0.05 eV. A mode's diffusivity sums its couplings to the others by the heat flux, and we gave that sum's delta function a Gaussian's standard deviation of 0.36 meV, which is four spacings of the lower half of the modes. The modes have Bose–Einstein statistics, and the structure is frozen at every temperature. Anharmonicity, the long free paths of sound waves, any electrons' heat and a film's interfaces are left out.", "known_error": "It usually reads low, and it failed its check on changes. For about 35 chalcogenide glasses and films at room temperature, it gave a median of about 0.75 of the measured value, and 0.6 to 1.15 for eight in ten. Most bulk selenides read about 0.7, as did Ge₂Sb₂Te₅, the best-measured film, while one laboratory's films and two Te-rich glasses mostly read high. It followed the changes among bulk Ge–Ga–Se glasses, but among like tellurides it did worse than assuming none. Other temperatures are unchecked, and many such glasses soften or crystallise below 600 K.", "cautions": ["Some of these results are doubtful; see the notes after them."], "at_300_k_w_per_m_k": 0.134, "along_x_y_and_z_at_300_k_w_per_m_k": [0.143, 0.13, 0.13], "by_temperature_w_per_m_k": {"100 K": 0.126, "150 K": 0.131, "200 K": 0.133, "250 K": 0.134, "300 K": 0.134, "400 K": 0.135, "500 K": 0.135, "600 K": 0.135}, "notes_on_the_results": {"cautions": ["In this cell, some interpolated modes away from Γ are imaginary, and are left out."]}}, "run_times": ["r²SCAN+rVV10 relaxation, perturbation theory and Allen–Feldman sums in our DFT code (101 atoms): 1,339 s on 16 vCPUs (AMD EPYC)."]}